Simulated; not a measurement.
{"formula": "TmAgSi", "space_group": "P-62m", "property": "band gap", "method": {"name": "HSE06, without phonons or spin–orbit coupling", "program": "our DFT code", "known_error": "In our tests HSE06 closed several narrow gaps, of up to 0.3 eV, and an optical one of 0.75 eV. A zero can also be false where the real crystal has a lower symmetry."}, "notes": ["The remaining notes are on the crystal's structure and ground state.", "Tm is calculated as trivalent, with its 4f electrons held in the core, so their moment and levels are left out. Its PAW file is pslibrary's, regenerated with an added f projector that was set by agreement with VASP."], "caution": "The crystal's structure or ground state is in some doubt; see the notes after the results.", "structure": {"cell": {"a": 6.951, "c": 4.129}, "sites": [["Tm", "3f", 0.4182, 0, 0], ["Ag", "3g", 0.7485, 0, 0.5], ["Si", "1a", 0, 0, 0], ["Si", "2d", "1/3", "2/3", 0.5]], "relaxed_in": "r²SCAN", "starting_structure": "a calculated one from the Materials Project"}, "values": {"band_gap_eV": 0.0}, "ground_state": {"method": "r²SCAN", "program": "our DFT code", "energy_above_hull_meV_per_atom": 0, "band_gap_eV": 0.0, "magnetic_order_without_4f_moments": "none"}, "notes_on_the_results": {"notes": ["The valence and conduction bands overlap, by at least 0.29 eV.", "The remaining notes are on the crystal's structure and ground state.", "Learned potentials relaxed some other structures of this formula and put them higher, and DFT didn't calculate them, so one may still be lower."]}, "run_times": {"this_property": ["Our DFT code, HSE06 single point with band energies (9 atoms, 112 k-points, bands at 6 k-points): 2.7 min on 16 vCPUs (AMD EPYC)."]}}